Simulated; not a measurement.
{"formula": "LaSbO3", "space_group": "P2_1/m", "property": "refractive index and optical absorption", "method": {"name": "r²SCAN+rVV10 by independent particles, moved to HSE06's gap, without excitons, local fields, phonons or spin–orbit coupling", "program": "dft", "known_error": "In our tests on 54 crystals with direct gaps over 1.2 eV, it missed the refractive index measured below the gap by 3% on average, while Abbe numbers were about a quarter too high, and absorption near the edge was often only half the measured."}, "notes": ["Local fields would lower the index and the absorption most for light polarised perpendicular to its layers. In our tests on four layered semiconductors, that index less the one within the layers was 0.2 to 0.6 too high, so a large birefringence may be half the real one, and a small one many times too small or of the wrong sign. If p, d or f levels of Sb form a band edge, spin–orbit coupling mixes them, which can brighten a weak or forbidden transition, though not one that parity forbids, and can shrink the spread between polarisations. r²SCAN+rVV10 misplaces the f levels of La, so the transitions from or to them are unreliable.", "The onsets share the error of HSE06's gap. In our tests on 31 oxides and halides of Zn, Cd, Ga, In, Ge, Sn or Sb, HSE06's gap was nearly always narrower than the measured one, by 0.55 eV on average.", "Coordinates of k are in the reciprocal axes of the conventional cell.", "The remaining notes are on the crystal's structure and ground state.", "The gap in r²SCAN+rVV10 is typically 20 to 30% too narrow, by our tests."], "values": {"refractive_index_at_long_wavelengths": 2.28, "electronic_permittivity": 5.19, "refractive_index_at_589_nm": 2.46, "refractive_index_at_589_nm_by_polarisation": {"nearly perpendicular to the ab plane": 2.24, "at 4° from a": 2.42, "along b": 2.68}, "birefringence_at_long_wavelengths": 0.183, "birefringence_at_589_nm": 0.443, "abbe_number": null, "onset_of_direct_absorption_at_1_per_μm_eV": 2.36, "onset_above_band_gap_eV": 0.05, "onset_of_direct_absorption_at_10_per_μm_eV": 3.55, "direct_absorption_at_589_nm_per_μm": 0, "efficiency_of_an_ideal_solar_cell_0.5_μm_thick_by_direct_absorption_percent": 14.7}, "structure": {"cell": {"a": 4.205, "b": 5.453, "c": 6.91, "beta": 100.34}, "sites": [["La", "2e", 0.2029, 0.25, 0.3489], ["Sb", "2e", 0.3625, 0.25, 0.8578], ["O", "2e", 0.8439, 0.25, 0.8217], ["O", "4f", 0.2943, 0.5025, 0.6511]], "relaxed_in": "r²SCAN+rVV10", "starting_structure": "a guess, made by putting other elements into another crystal's structure, and relaxing or resizing it with learned potentials"}, "ground_state": {"method": "r²SCAN+rVV10", "program": "dft", "energy_above_hull_meV_per_atom": 73, "magnetic_order": "none"}, "notes_on_the_results": {"notes": ["Every transition is moved up by 0.54 eV, which makes the least direct gap 2.36 eV, as in HSE06. The band gap in HSE06 is 2.31 eV, and without phonons nothing is absorbed between the two.", "The transition across r²SCAN+rVV10's least direct gap, at the zone-boundary point k = (0.5, 0, −0.5), is weak: its Kane energy 2|p|²/m is 0.92 eV, as a mean over polarisations. The first transition at that point whose mean Kane energy is 1 eV or more lies 2.59 eV higher.", "Some polarisation reaches 1 per μm at 2.36 eV, and at 3.64 eV all of them do, a spread of 1.27 eV. The first polarisation lies along b and the last along c, 90° apart.", "Up to 9 eV, the mean ε₂, smoothed by 0.1 eV, has peaks of 4.8 at 5.1 eV, 6.0 at 6.8 eV and 5.4 at 8.3 eV.", "The mean index rises by 0.1204 from 656 to 486 nm, for an Abbe number of 12.1, which doesn't count, since the crystal absorbs at or near those wavelengths.", "Sunlight (AM1.5G) offers 8.8 mA/cm² above the band gap of 2.31 eV, of which a film 500 nm thick on a mirror, with no reflection at its front, absorbs 7.9 by direct transitions. With only the radiative loss of a perfect absorber with that gap, a film's efficiency would be 14.7%."]}, "run_times": {"this_property": ["HSE06 single point with band energies (10 atoms, 72 k-points, bands at 1 k-point): 12 s on 16 vCPUs (AMD EPYC).", "r²SCAN+rVV10 single point with independent-particle optics (10 atoms, 112 k-points, 101 bands, k·p interpolation between the k-points): 39 s on 4 vCPUs (AMD EPYC).", "r²SCAN+rVV10 single point with independent-particle optics (10 atoms, 112 k-points, 1 k-point for the optics, 40 empty bands): 17 s on 4 vCPUs (AMD EPYC).", "Together these used 6.9 vCPU-minutes."]}}